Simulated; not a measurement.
{"material": "amorphous Ga₀.₉La₀.₁O₁.₂₉N₀.₁₄ on 4H-SiC", "family": "amorphous insulators on GaN and silicon carbide", "design": {"channel": "4H-SiC", "host": "Ga", "guest": "La", "share": 0.1, "nitrogen": 0.1}, "what": "one periodic stack of amorphous Ga₀.₉La₀.₁O₁.₂₉N₀.₁₄ and 4H-SiC(0001), with two interfaces", "formula": "Ga43La5C120H24N8O72Si120", "method": "Quenched from the melt with the learned potential PET-MAD, and partly relaxed in r²SCAN with the channel's inner planes held. The barriers use this stack's line-up, HSE06 edges for the channel, and dielectric-dependent PBE0 edges for the vibrating glass. The channel is two mirrored halves, whose backs are capped with hydrogen and face each other across a gap.", "check_against_measurements": {"summary": "Barriers for holes were compared with 18 photoemission values from three groups, mostly of simple oxides on GaN. A change of insulator within one group's values was 0.63 eV off, against 1.03 eV for predicting no change, but among the metal oxides alone it was hardly better than predicting no change. Barriers for electrons failed the same check (1.6 eV off, no better than no change), and oxynitrides, the interface's own dipole and the other properties are unchecked.", "properties": {"barrier for holes": {"bar": "missed, with an error in a change of 0.63 eV, where 0.5 was allowed and predicting no change gives 1.03", "least_change_taken_as_resolved": "0.65 eV"}}, "failed": {"barrier for electrons": "an error in a change of 1.63 eV, against a bar of 0.50 and 1.60 for predicting no change"}}, "known_limit": "Against 12 measured cases on GaN and SiC, ten of this method's conduction edges were within about 0.8 eV, as often high as low. MgO's was about 3 eV too low, and that of an oxide of Al and Ti 1.5 eV too high. So a change in the barrier for electrons between insulators was no better than predicting none.", "caveats": ["By our own rule, a cell is partly crystallised if its cations' strongest Bragg peak is over half a perfect crystal's. Glassy ones have 0.15 to 0.4 of it, and some lie between.", "The hybrid's gaps of these glasses can miss those of real films by about 2 eV either way. Silica's is 9.9 eV against a measured 8.9 (Afanas'ev and Stesmans, 2000), and MgO's barriers on GaN are 2.3 eV for holes and 0.1 for electrons, against a measured 1.2 and 2.8 (Supardan and colleagues, 2019)."], "quench_ps": 13.8, "partly_crystallised": false, "strongest_bragg_peak_of_the_cations": 0.372, "barriers_ev": {"electrons": -1.072, "holes": 2.43}, "r2scan_gap_at_one_k_point_ev": 1.659, "largest_force_left_ev_angstrom": 0.055, "structure_from_learned_potential": {"lattice_angstrom": [[9.228, 5.328, 0.0], [-9.228, 5.328, 0.0], [0.0, 0.0, 45.935]], "sites_fractional": [["Si", 0.0044, 0.5028, 0.5959], ["Si", 0.1715, 0.8349, 0.5986], ["Si", 0.9982, 1.0, 0.5978], ["Si", 0.1647, 0.3303, 0.5979], ["Si", 0.3344, 0.6695, 0.597], ["Si", 0.3315, 0.1656, 0.5963], ["Si", 0.4982, 0.4993, 0.5955], ["Si", 0.6659, 0.832, 0.5956], ["Si", 0.5002, 0.0025, 0.5966], ["Si", 0.6696, 0.3324, 0.5966], ["Si", 0.8286, 0.6613, 0.5966], ["Si", 0.836, 0.1685, 0.5966], ["C", 0.1695, 0.6695, 0.5829], ["C", 0.334, 0.0014, 0.5827], ["C", 0.1653, 0.165, 0.5832], ["C", 0.3305, 0.4993, 0.5835], ["C", 0.5007, 0.8356, 0.5829], ["C", 0.5014, 0.3326, 0.5833], ["C", 0.6651, 0.6652, 0.5818], ["C", 0.8331, 0.0002, 0.5831], ["C", 0.6681, 0.1668, 0.5831], ["C", 0.8335, 0.4984, 0.5827], ["C", 0.9998, 0.8319, 0.585], ["C", 0.002, 0.3336, 0.5827], ["Si", 0.1674, 0.6675, 0.542], ["Si", 0.333, 1.0, 0.5419], ["Si", 0.1661, 0.1661, 0.5421], ["Si", 0.3322, 0.4998, 0.5421], ["Si", 0.4999, 0.8339, 0.5419], ["Si", 0.5005, 0.3331, 0.5419], ["Si", 0.6664, 0.6664, 0.5414], ["Si", 0.8334, 0.0002, 0.542], ["Si", 0.6669, 0.1667, 0.5419], ["Si", 0.8331, 0.4996, 0.5418], ["Si", 0.0002, 0.8333, 0.5428], ["Si", 0.0008, 0.3333, 0.5419], ["C", 0.1667, 0.5, 0.5282], ["C", 0.3333, 0.8333, 0.5282], ["C", 0.1667, 1.0, 0.5282], ["C", 0.3333, 0.3333, 0.5282], ["C", 0.5, 0.6667, 0.5282], ["C", 0.5, 0.1667, 0.5282], ["C", 0.6667, 0.5, 0.5282], ["C", 0.8333, 0.8333, 0.5282], ["C", 0.6667, 1.0, 0.5282], ["C", 0.8333, 0.3333, 0.5282], ["C", 0.0, 0.6667, 0.5282], ["C", 0.0, 0.1667, 0.5282], ["Si", 0.1667, 0.5, 0.487], ["Si", 0.3333, 0.8333, 0.487], ["Si", 0.1667, 1.0, 0.487], ["Si", 0.3333, 0.3333, 0.487], ["Si", 0.5, 0.6667, 0.487], ["Si", 0.5, 0.1667, 0.487], ["Si", 0.6667, 0.5, 0.487], ["Si", 0.8333, 0.8333, 0.487], ["Si", 0.6667, 1.0, 0.487], ["Si", 0.8333, 0.3333, 0.487], ["Si", 0.0, 0.6667, 0.487], ["Si", 0.0, 0.1667, 0.487], ["C", 0.1667, 0.6667, 0.4732], ["C", 0.3333, 0.0, 0.4732], ["C", 0.1667, 0.1667, 0.4732], ["C", 0.3333, 0.5, 0.4732], ["C", 0.5, 0.8333, 0.4732], ["C", 0.5, 0.3333, 0.4732], ["C", 0.6667, 0.6667, 0.4732], ["C", 0.8333, 0.0, 0.4732], ["C", 0.6667, 0.1667, 0.4732], ["C", 0.8333, 0.5, 0.4732], ["C", 0.0, 0.8333, 0.4732], ["C", 0.0, 0.3333, 0.4732], ["Si", 0.1667, 0.6667, 0.4321], ["Si", 0.3333, 0.0, 0.4321], ["Si", 0.1667, 0.1667, 0.4321], ["Si", 0.3333, 0.5, 0.4321], ["Si", 0.5, 0.8333, 0.4321], ["Si", 0.5, 0.3333, 0.4321], ["Si", 0.6667, 0.6667, 0.4321], ["Si", 0.8333, 0.0, 0.4321], ["Si", 0.6667, 0.1667, 0.4321], ["Si", 0.8333, 0.5, 0.4321], ["Si", 0.0, 0.8333, 0.4321], ["Si", 0.0, 0.3333, 0.4321], ["C", 1.0, 0.5, 0.4186], ["C", 0.1667, 0.8333, 0.4186], ["C", 0.0, 0.0, 0.4186], ["C", 0.1667, 0.3333, 0.4186], ["C", 0.3333, 0.6667, 0.4186], ["C", 0.3333, 0.1667, 0.4186], ["C", 0.5, 0.5, 0.4186], ["C", 0.6667, 0.8333, 0.4186], ["C", 0.5, 1.0, 0.4186], ["C", 0.6667, 0.3333, 0.4186], ["C", 0.8333, 0.6667, 0.4186], ["C", 0.8333, 0.1667, 0.4186], ["Si", 1.0, 0.5, 0.3773], ["Si", 0.1667, 0.8333, 0.3773], ["Si", 0.0, 0.0, 0.3773], ["Si", 0.1667, 0.3333, 0.3773], ["Si", 0.3333, 0.6667, 0.3773], ["Si", 0.3333, 0.1667, 0.3773], ["Si", 0.5, 0.5, 0.3773], ["Si", 0.6667, 0.8333, 0.3773], ["Si", 0.5, 1.0, 0.3773], ["Si", 0.6667, 0.3333, 0.3773], ["Si", 0.8333, 0.6667, 0.3773], ["Si", 0.8333, 0.1667, 0.3773], ["C", 0.1667, 0.6667, 0.3636], ["C", 0.3333, 0.0, 0.3636], ["C", 0.1667, 0.1667, 0.3636], ["C", 0.3333, 0.5, 0.3636], ["C", 0.5, 0.8333, 0.3636], ["C", 0.5, 0.3333, 0.3636], ["C", 0.6667, 0.6667, 0.3636], ["C", 0.8333, 0.0, 0.3636], ["C", 0.6667, 0.1667, 0.3636], ["C", 0.8333, 0.5, 0.3636], ["C", 0.0, 0.8333, 0.3636], ["C", 0.0, 0.3333, 0.3636], ["H", 0.1667, 0.6667, 0.3403], ["H", 0.3333, 0.0, 0.3403], ["H", 0.1667, 0.1667, 0.3403], ["H", 0.3333, 0.5, 0.3403], ["H", 0.5, 0.8333, 0.3403], ["H", 0.5, 0.3333, 0.3403], ["H", 0.6667, 0.6667, 0.3403], ["H", 0.8333, 0.0, 0.3403], ["H", 0.6667, 0.1667, 0.3403], ["H", 0.8333, 0.5, 0.3403], ["H", 0.0, 0.8333, 0.3403], ["H", 0.0, 0.3333, 0.3403], ["Si", 0.0023, 0.5115, 0.9985], ["Si", 0.167, 0.8385, 0.0017], ["Si", 0.0026, 0.0037, 0.9999], ["Si", 0.1684, 0.3386, 0.0005], ["Si", 0.3341, 0.6723, 0.9999], ["Si", 0.3312, 0.1701, 0.999], ["Si", 0.4995, 0.5045, 0.9989], ["Si", 0.6696, 0.8381, 0.0], ["Si", 0.5038, 0.0072, 0.999], ["Si", 0.6672, 0.3387, 0.0009], ["Si", 0.8302, 0.6708, 0.0011], ["Si", 0.8338, 0.1736, 0.9999], ["C", 0.168, 0.672, 0.0137], ["C", 0.3356, 0.006, 0.013], ["C", 0.1667, 0.1694, 0.0136], ["C", 0.3342, 0.5049, 0.0139], ["C", 0.5029, 0.8395, 0.013], ["C", 0.4979, 0.3362, 0.0128], ["C", 0.6646, 0.6701, 0.0142], ["C", 0.836, 0.0056, 0.0127], ["C", 0.6679, 0.1718, 0.0142], ["C", 0.8343, 0.5056, 0.0135], ["C", 0.999, 0.8369, 0.0143], ["C", 0.0009, 0.3411, 0.0127], ["Si", 0.1667, 0.667, 0.0548], ["Si", 0.3342, 0.0016, 0.0546], ["Si", 0.1668, 0.1669, 0.0548], ["Si", 0.3338, 0.501, 0.0547], ["Si", 0.5007, 0.8343, 0.0544], ["Si", 0.499, 0.3336, 0.0544], ["Si", 0.6657, 0.6669, 0.0549], ["Si", 0.8338, 0.0009, 0.0545], ["Si", 0.6667, 0.1673, 0.0549], ["Si", 0.8338, 0.5008, 0.0548], ["Si", 0.9995, 0.8339, 0.0551], ["Si", 0.0001, 0.3351, 0.0543], ["C", 0.1667, 0.5, 0.0684], ["C", 0.3333, 0.8333, 0.0684], ["C", 0.1667, 1.0, 0.0684], ["C", 0.3333, 0.3333, 0.0684], ["C", 0.5, 0.6667, 0.0684], ["C", 0.5, 0.1667, 0.0684], ["C", 0.6667, 0.5, 0.0684], ["C", 0.8333, 0.8333, 0.0684], ["C", 0.6667, 1.0, 0.0684], ["C", 0.8333, 0.3333, 0.0684], ["C", 0.0, 0.6667, 0.0684], ["C", 0.0, 0.1667, 0.0684], ["Si", 0.1667, 0.5, 0.1096], ["Si", 0.3333, 0.8333, 0.1096], ["Si", 0.1667, 1.0, 0.1096], ["Si", 0.3333, 0.3333, 0.1096], ["Si", 0.5, 0.6667, 0.1096], ["Si", 0.5, 0.1667, 0.1096], ["Si", 0.6667, 0.5, 0.1096], ["Si", 0.8333, 0.8333, 0.1096], ["Si", 0.6667, 1.0, 0.1096], ["Si", 0.8333, 0.3333, 0.1096], ["Si", 0.0, 0.6667, 0.1096], ["Si", 0.0, 0.1667, 0.1096], ["C", 0.1667, 0.6667, 0.1234], ["C", 0.3333, 0.0, 0.1234], ["C", 0.1667, 0.1667, 0.1234], ["C", 0.3333, 0.5, 0.1234], ["C", 0.5, 0.8333, 0.1234], ["C", 0.5, 0.3333, 0.1234], ["C", 0.6667, 0.6667, 0.1234], ["C", 0.8333, 0.0, 0.1234], ["C", 0.6667, 0.1667, 0.1234], ["C", 0.8333, 0.5, 0.1234], ["C", 0.0, 0.8333, 0.1234], ["C", 0.0, 0.3333, 0.1234], ["Si", 0.1667, 0.6667, 0.1645], ["Si", 0.3333, 0.0, 0.1645], ["Si", 0.1667, 0.1667, 0.1645], ["Si", 0.3333, 0.5, 0.1645], ["Si", 0.5, 0.8333, 0.1645], ["Si", 0.5, 0.3333, 0.1645], ["Si", 0.6667, 0.6667, 0.1645], ["Si", 0.8333, 0.0, 0.1645], ["Si", 0.6667, 0.1667, 0.1645], ["Si", 0.8333, 0.5, 0.1645], ["Si", 0.0, 0.8333, 0.1645], ["Si", 0.0, 0.3333, 0.1645], ["C", 1.0, 0.5, 0.178], ["C", 0.1667, 0.8333, 0.178], ["C", 0.0, 0.0, 0.178], ["C", 0.1667, 0.3333, 0.178], ["C", 0.3333, 0.6667, 0.178], ["C", 0.3333, 0.1667, 0.178], ["C", 0.5, 0.5, 0.178], ["C", 0.6667, 0.8333, 0.178], ["C", 0.5, 1.0, 0.178], ["C", 0.6667, 0.3333, 0.178], ["C", 0.8333, 0.6667, 0.178], ["C", 0.8333, 0.1667, 0.178], ["Si", 1.0, 0.5, 0.2193], ["Si", 0.1667, 0.8333, 0.2193], ["Si", 0.0, 0.0, 0.2193], ["Si", 0.1667, 0.3333, 0.2193], ["Si", 0.3333, 0.6667, 0.2193], ["Si", 0.3333, 0.1667, 0.2193], ["Si", 0.5, 0.5, 0.2193], ["Si", 0.6667, 0.8333, 0.2193], ["Si", 0.5, 1.0, 0.2193], ["Si", 0.6667, 0.3333, 0.2193], ["Si", 0.8333, 0.6667, 0.2193], ["Si", 0.8333, 0.1667, 0.2193], ["C", 0.1667, 0.6667, 0.233], ["C", 0.3333, 0.0, 0.233], ["C", 0.1667, 0.1667, 0.233], ["C", 0.3333, 0.5, 0.233], ["C", 0.5, 0.8333, 0.233], ["C", 0.5, 0.3333, 0.233], ["C", 0.6667, 0.6667, 0.233], ["C", 0.8333, 0.0, 0.233], ["C", 0.6667, 0.1667, 0.233], ["C", 0.8333, 0.5, 0.233], ["C", 0.0, 0.8333, 0.233], ["C", 0.0, 0.3333, 0.233], ["H", 0.1667, 0.6667, 0.2563], ["H", 0.3333, 0.0, 0.2563], ["H", 0.1667, 0.1667, 0.2563], ["H", 0.3333, 0.5, 0.2563], ["H", 0.5, 0.8333, 0.2563], ["H", 0.5, 0.3333, 0.2563], ["H", 0.6667, 0.6667, 0.2563], ["H", 0.8333, 0.0, 0.2563], ["H", 0.6667, 0.1667, 0.2563], ["H", 0.8333, 0.5, 0.2563], ["H", 0.0, 0.8333, 0.2563], ["H", 0.0, 0.3333, 0.2563], ["O", 0.5966, 0.4057, 0.8515], ["O", 0.9736, 0.8126, 0.6738], ["O", 0.4817, 0.7959, 0.6804], ["O", 0.353, 0.6877, 0.6327], ["Ga", 0.4853, 0.1701, 0.6543], ["O", 0.2031, 0.6153, 0.7852], ["N", 0.6618, 0.042, 0.7265], ["O", 0.6293, 0.7665, 0.8462], ["Ga", 0.7154, 0.256, 0.8003], ["O", 0.4963, 0.0133, 0.6326], ["N", 0.7436, 0.2839, 0.9107], ["O", 0.003, 0.5386, 0.8445], ["O", 0.8179, 0.6734, 0.9656], ["La", 0.0091, 0.3511, 0.93], ["Ga", 0.2405, 0.2951, 0.8206], ["Ga", 0.4907, 0.0521, 0.7206], ["Ga", 0.3129, 0.6296, 0.8918], ["Ga", 0.8624, 0.6582, 0.7655], ["Ga", 0.5213, 0.6197, 0.7452], ["Ga", 0.6634, 0.1804, 0.9455], ["Ga", 0.8719, 0.3681, 0.6529], ["O", 0.6207, 0.0519, 0.7969], ["Ga", 0.2027, 0.2737, 0.7269], ["O", 0.5858, 0.2546, 0.7268], ["Ga", 0.3185, 0.3257, 0.6593], ["O", 0.4063, 0.4539, 0.8079], ["O", 0.676, 0.3251, 0.6336], ["O", 0.5015, 0.3358, 0.6733], ["Ga", 0.9775, 0.8457, 0.8858], ["N", 0.0169, 0.8391, 0.7813], ["Ga", 0.0038, 0.682, 0.6967], ["La", 0.8362, 0.0589, 0.8334], ["O", 0.7643, 0.5797, 0.8134], ["Ga", 0.2993, 0.6206, 0.6946], ["O", 0.1713, 0.3336, 0.9652], ["Ga", 0.3348, 0.7504, 0.7592], ["O", 0.0063, 0.9934, 0.9633], ["O", 0.1348, 0.8782, 0.8616], ["O", 0.6778, 0.8325, 0.9634], ["Ga", 0.1469, 0.2124, 0.8864], ["O", 0.3505, 0.6311, 0.7326], ["O", 0.16, 0.1047, 0.7495], ["Ga", 0.6769, 0.5048, 0.6627], ["O", 0.3497, 0.5007, 0.6775], ["O", 0.1642, 0.8469, 0.9662], ["Ga", 0.0122, 0.0205, 0.7766], ["O", 0.9779, 0.7589, 0.9218], ["N", 0.5421, 0.2664, 0.7894], ["O", 0.8761, 0.3636, 0.7782], ["O", 0.4878, 0.4959, 0.6311], ["O", 0.1838, 0.6927, 0.6849], ["O", 0.9816, 0.0014, 0.6334], ["O", 0.9253, 0.8951, 0.8431], ["Ga", 0.823, 0.8212, 0.6544], ["Ga", 0.1739, 0.9252, 0.7525], ["O", 0.6699, 0.3401, 0.9653], ["Ga", 0.1182, 0.9175, 0.8224], ["O", 0.684, 0.0109, 0.8734], ["O", 0.1439, 0.59, 0.9104], ["O", 0.3135, 0.1683, 0.9619], ["Ga", 0.4488, 0.2765, 0.8749], ["Ga", 0.1257, 0.7167, 0.9349], ["O", 0.8274, 0.181, 0.9642], ["N", 0.1593, 0.1874, 0.6871], ["O", 0.1321, 0.1007, 0.8098], ["O", 0.0811, 0.3343, 0.7441], ["Ga", 0.31, 0.9249, 0.8783], ["Ga", 0.6699, 0.9406, 0.7603], ["O", 0.0835, 0.3291, 0.8136], ["O", 0.3394, 0.6805, 0.9645], ["Ga", 0.7645, 0.711, 0.8415], ["O", 0.6634, 0.8179, 0.6311], ["Ga", 0.0646, 0.4135, 0.8498], ["O", 0.9395, 0.2934, 0.6816], ["Ga", 0.4404, 0.0507, 0.7909], ["Ga", 0.0742, 0.4213, 0.7786], ["O", 0.0087, 0.5076, 0.6307], ["Ga", 0.9788, 0.1606, 0.6604], ["Ga", 0.4949, 0.6764, 0.9472], ["O", 0.9324, 0.5959, 0.7351], ["O", 0.3344, 0.1727, 0.6324], ["Ga", 0.5031, 0.6588, 0.6537], ["O", 0.2593, 0.5136, 0.8578], ["O", 0.8359, 0.9761, 0.6792], ["O", 0.3704, 0.799, 0.8685], ["O", 0.5172, 0.0235, 0.9636], ["O", 0.8349, 0.4898, 0.6804], ["N", 0.3615, 0.9439, 0.7542], ["O", 0.2689, 0.9082, 0.9176], ["Ga", 0.6622, 0.1697, 0.8781], ["O", 0.6571, 0.5555, 0.7605], ["O", 0.6609, 0.6634, 0.6757], ["Ga", 0.5346, 0.3524, 0.7514], ["O", 0.7583, 0.2755, 0.8412], ["O", 0.2783, 0.2428, 0.8572], ["O", 0.225, 0.3599, 0.9124], ["O", 0.196, 0.8447, 0.6333], ["O", 0.2999, 0.93, 0.8155], ["O", 0.8096, 0.854, 0.9049], ["Ga", 0.6672, 0.9043, 0.7005], ["Ga", 0.5616, 0.4262, 0.8121], ["N", 0.4991, 0.5082, 0.9613], ["O", 0.999, 0.2392, 0.871], ["La", 0.3886, 0.7059, 0.8247], ["O", 0.8045, 0.6473, 0.6318], ["O", 0.8413, 0.0122, 0.7818], ["O", 0.8467, 0.1848, 0.6323], ["O", 0.6763, 0.7955, 0.7326], ["O", 0.1056, 0.0449, 0.9055], ["O", 0.5096, 0.7668, 0.7764], ["La", 0.8438, 0.3277, 0.7238], ["Ga", 0.3397, 0.8457, 0.6569], ["O", 0.1602, 0.3109, 0.6337], ["Ga", 0.6363, 0.8288, 0.887], ["Ga", 0.8141, 0.4855, 0.8483], ["Ga", 0.8527, 0.8397, 0.9438], ["O", 0.8213, 0.6364, 0.8727], ["O", 0.0097, 0.5329, 0.9627], ["La", 0.7069, 0.5025, 0.9251], ["Ga", 0.1857, 0.0011, 0.939], ["Ga", 0.1003, 0.9903, 0.689], ["O", 0.4654, 0.1117, 0.8715], ["Ga", 0.3423, 0.35, 0.9417], ["N", 0.4922, 0.6789, 0.9074], ["O", 0.1242, 0.8759, 0.7155], ["O", 0.399, 0.4052, 0.7401], ["O", 0.4667, 0.3333, 0.9123], ["O", 0.4065, 0.0224, 0.6833]]}, "structure_after_r2scan": {"lattice_angstrom": [[9.228, 5.328, 0.0], [-9.228, 5.328, 0.0], [0.0, 0.0, 45.935]], "sites_fractional": [["Si", 0.0051, 0.5015, 0.5958], ["Si", 0.1722, 0.8338, 0.5986], ["Si", 0.9991, 0.9985, 0.5974], ["Si", 0.1655, 0.3287, 0.5978], ["Si", 0.3357, 0.668, 0.5968], ["Si", 0.3326, 0.1644, 0.5962], ["Si", 0.4993, 0.4977, 0.5952], ["Si", 0.6669, 0.8306, 0.5955], ["Si", 0.5011, 0.001, 0.5962], ["Si", 0.6701, 0.3314, 0.5961], ["Si", 0.8298, 0.6603, 0.5962], ["Si", 0.8363, 0.167, 0.5964], ["C", 0.1702, 0.6684, 0.5831], ["C", 0.3345, 0.0002, 0.5827], ["C", 0.1663, 0.164, 0.5832], ["C", 0.3315, 0.498, 0.5836], ["C", 0.5016, 0.8344, 0.5829], ["C", 0.5019, 0.3314, 0.5832], ["C", 0.6659, 0.6642, 0.5818], ["C", 0.8337, 0.9991, 0.5831], ["C", 0.6687, 0.1656, 0.583], ["C", 0.8346, 0.4976, 0.5826], ["C", 0.0008, 0.831, 0.5849], ["C", 0.0025, 0.3325, 0.5827], ["Si", 0.1676, 0.6673, 0.5421], ["Si", 0.3331, 0.9998, 0.5419], ["Si", 0.1662, 0.1659, 0.542], ["Si", 0.3321, 0.4995, 0.5421], ["Si", 0.5001, 0.8337, 0.5418], ["Si", 0.5006, 0.3329, 0.5418], ["Si", 0.6664, 0.6662, 0.5414], ["Si", 0.8334, 1.0, 0.5419], ["Si", 0.667, 0.1664, 0.5418], ["Si", 0.8332, 0.4994, 0.5417], ["Si", 0.0005, 0.833, 0.5427], ["Si", 0.0009, 0.3331, 0.5419], ["C", 0.1667, 0.5, 0.5282], ["C", 0.3333, 0.8333, 0.5282], ["C", 0.1667, 1.0, 0.5282], ["C", 0.3333, 0.3333, 0.5282], ["C", 0.5, 0.6667, 0.5282], ["C", 0.5, 0.1667, 0.5282], ["C", 0.6667, 0.5, 0.5282], ["C", 0.8333, 0.8333, 0.5282], ["C", 0.6667, 1.0, 0.5282], ["C", 0.8333, 0.3333, 0.5282], ["C", 0.0, 0.6667, 0.5282], ["C", 0.0, 0.1667, 0.5282], ["Si", 0.1667, 0.5, 0.487], ["Si", 0.3333, 0.8333, 0.487], ["Si", 0.1667, 1.0, 0.487], ["Si", 0.3333, 0.3333, 0.487], ["Si", 0.5, 0.6667, 0.487], ["Si", 0.5, 0.1667, 0.487], ["Si", 0.6667, 0.5, 0.487], ["Si", 0.8333, 0.8333, 0.487], ["Si", 0.6667, 1.0, 0.487], ["Si", 0.8333, 0.3333, 0.487], ["Si", 0.0, 0.6667, 0.487], ["Si", 0.0, 0.1667, 0.487], ["C", 0.1667, 0.6667, 0.4732], ["C", 0.3333, 0.0, 0.4732], ["C", 0.1667, 0.1667, 0.4732], ["C", 0.3333, 0.5, 0.4732], ["C", 0.5, 0.8333, 0.4732], ["C", 0.5, 0.3333, 0.4732], ["C", 0.6667, 0.6667, 0.4732], ["C", 0.8333, 0.0, 0.4732], ["C", 0.6667, 0.1667, 0.4732], ["C", 0.8333, 0.5, 0.4732], ["C", 0.0, 0.8333, 0.4732], ["C", 0.0, 0.3333, 0.4732], ["Si", 0.1667, 0.6667, 0.4321], ["Si", 0.3333, 0.0, 0.4321], ["Si", 0.1667, 0.1667, 0.4321], ["Si", 0.3333, 0.5, 0.4321], ["Si", 0.5, 0.8333, 0.4321], ["Si", 0.5, 0.3333, 0.4321], ["Si", 0.6667, 0.6667, 0.4321], ["Si", 0.8333, 0.0, 0.4321], ["Si", 0.6667, 0.1667, 0.4321], ["Si", 0.8333, 0.5, 0.4321], ["Si", 0.0, 0.8333, 0.4321], ["Si", 0.0, 0.3333, 0.4321], ["C", 1.0, 0.5, 0.4186], ["C", 0.1667, 0.8333, 0.4186], ["C", 0.0, 0.0, 0.4186], ["C", 0.1667, 0.3333, 0.4186], ["C", 0.3333, 0.6667, 0.4186], ["C", 0.3333, 0.1667, 0.4186], ["C", 0.5, 0.5, 0.4186], ["C", 0.6667, 0.8333, 0.4186], ["C", 0.5, 1.0, 0.4186], ["C", 0.6667, 0.3333, 0.4186], ["C", 0.8333, 0.6667, 0.4186], ["C", 0.8333, 0.1667, 0.4186], ["Si", 1.0, 0.5, 0.3773], ["Si", 0.1667, 0.8333, 0.3773], ["Si", 0.0, 0.0, 0.3773], ["Si", 0.1667, 0.3333, 0.3773], ["Si", 0.3333, 0.6667, 0.3773], ["Si", 0.3333, 0.1667, 0.3773], ["Si", 0.5, 0.5, 0.3773], ["Si", 0.6667, 0.8333, 0.3773], ["Si", 0.5, 1.0, 0.3773], ["Si", 0.6667, 0.3333, 0.3773], ["Si", 0.8333, 0.6667, 0.3773], ["Si", 0.8333, 0.1667, 0.3773], ["C", 0.1667, 0.6667, 0.3636], ["C", 0.3333, 0.0, 0.3636], ["C", 0.1667, 0.1667, 0.3636], ["C", 0.3333, 0.5, 0.3636], ["C", 0.5, 0.8333, 0.3636], ["C", 0.5, 0.3333, 0.3636], ["C", 0.6667, 0.6667, 0.3636], ["C", 0.8333, 0.0, 0.3636], ["C", 0.6667, 0.1667, 0.3636], ["C", 0.8333, 0.5, 0.3636], ["C", 0.0, 0.8333, 0.3636], ["C", 0.0, 0.3333, 0.3636], ["H", 0.1667, 0.6667, 0.3403], ["H", 0.3333, 0.0, 0.3403], ["H", 0.1667, 0.1667, 0.3403], ["H", 0.3333, 0.5, 0.3403], ["H", 0.5, 0.8333, 0.3403], ["H", 0.5, 0.3333, 0.3403], ["H", 0.6667, 0.6667, 0.3403], ["H", 0.8333, 0.0, 0.3403], ["H", 0.6667, 0.1667, 0.3403], ["H", 0.8333, 0.5, 0.3403], ["H", 0.0, 0.8333, 0.3403], ["H", 0.0, 0.3333, 0.3403], ["Si", 0.0017, 0.5032, 0.9991], ["Si", 0.1642, 0.8333, 0.0012], ["Si", 0.9986, 0.0013, 0.0002], ["Si", 0.1672, 0.3344, 0.0007], ["Si", 0.3319, 0.6685, 0.0001], ["Si", 0.3284, 0.1628, 0.9999], ["Si", 0.497, 0.4983, 0.9991], ["Si", 0.665, 0.8336, 0.0007], ["Si", 0.5007, 0.0037, 0.9991], ["Si", 0.6663, 0.3346, 0.0006], ["Si", 0.8301, 0.6682, 0.0004], ["Si", 0.8309, 0.1678, 0.0004], ["C", 0.1659, 0.668, 0.0138], ["C", 0.3323, 0.9998, 0.0133], ["C", 0.1652, 0.166, 0.0139], ["C", 0.333, 0.502, 0.0139], ["C", 0.4998, 0.836, 0.0131], ["C", 0.4966, 0.3312, 0.0128], ["C", 0.6633, 0.6661, 0.0139], ["C", 0.8317, 0.0008, 0.0134], ["C", 0.6657, 0.1681, 0.0142], ["C", 0.8336, 0.5024, 0.013], ["C", 0.998, 0.8341, 0.0139], ["C", 0.999, 0.3346, 0.0132], ["Si", 0.1664, 0.6665, 0.0548], ["Si", 0.3335, 0.0002, 0.0547], ["Si", 0.1664, 0.1662, 0.0549], ["Si", 0.3336, 0.5006, 0.0547], ["Si", 0.5001, 0.8339, 0.0546], ["Si", 0.4989, 0.3328, 0.0545], ["Si", 0.6655, 0.6662, 0.0548], ["Si", 0.8329, 0.0, 0.0548], ["Si", 0.6663, 0.1667, 0.0549], ["Si", 0.8337, 0.5005, 0.0545], ["Si", 0.9995, 0.8333, 0.0549], ["Si", 0.9997, 0.3338, 0.0545], ["C", 0.1667, 0.5, 0.0684], ["C", 0.3333, 0.8333, 0.0684], ["C", 0.1667, 1.0, 0.0684], ["C", 0.3333, 0.3333, 0.0684], ["C", 0.5, 0.6667, 0.0684], ["C", 0.5, 0.1667, 0.0684], ["C", 0.6667, 0.5, 0.0684], ["C", 0.8333, 0.8333, 0.0684], ["C", 0.6667, 1.0, 0.0684], ["C", 0.8333, 0.3333, 0.0684], ["C", 0.0, 0.6667, 0.0684], ["C", 0.0, 0.1667, 0.0684], ["Si", 0.1667, 0.5, 0.1096], ["Si", 0.3333, 0.8333, 0.1096], ["Si", 0.1667, 1.0, 0.1096], ["Si", 0.3333, 0.3333, 0.1096], ["Si", 0.5, 0.6667, 0.1096], ["Si", 0.5, 0.1667, 0.1096], ["Si", 0.6667, 0.5, 0.1096], ["Si", 0.8333, 0.8333, 0.1096], ["Si", 0.6667, 1.0, 0.1096], ["Si", 0.8333, 0.3333, 0.1096], ["Si", 0.0, 0.6667, 0.1096], ["Si", 0.0, 0.1667, 0.1096], ["C", 0.1667, 0.6667, 0.1234], ["C", 0.3333, 0.0, 0.1234], ["C", 0.1667, 0.1667, 0.1234], ["C", 0.3333, 0.5, 0.1234], ["C", 0.5, 0.8333, 0.1234], ["C", 0.5, 0.3333, 0.1234], ["C", 0.6667, 0.6667, 0.1234], ["C", 0.8333, 0.0, 0.1234], ["C", 0.6667, 0.1667, 0.1234], ["C", 0.8333, 0.5, 0.1234], ["C", 0.0, 0.8333, 0.1234], ["C", 0.0, 0.3333, 0.1234], ["Si", 0.1667, 0.6667, 0.1645], ["Si", 0.3333, 0.0, 0.1645], ["Si", 0.1667, 0.1667, 0.1645], ["Si", 0.3333, 0.5, 0.1645], ["Si", 0.5, 0.8333, 0.1645], ["Si", 0.5, 0.3333, 0.1645], ["Si", 0.6667, 0.6667, 0.1645], ["Si", 0.8333, 0.0, 0.1645], ["Si", 0.6667, 0.1667, 0.1645], ["Si", 0.8333, 0.5, 0.1645], ["Si", 0.0, 0.8333, 0.1645], ["Si", 0.0, 0.3333, 0.1645], ["C", 1.0, 0.5, 0.178], ["C", 0.1667, 0.8333, 0.178], ["C", 0.0, 0.0, 0.178], ["C", 0.1667, 0.3333, 0.178], ["C", 0.3333, 0.6667, 0.178], ["C", 0.3333, 0.1667, 0.178], ["C", 0.5, 0.5, 0.178], ["C", 0.6667, 0.8333, 0.178], ["C", 0.5, 1.0, 0.178], ["C", 0.6667, 0.3333, 0.178], ["C", 0.8333, 0.6667, 0.178], ["C", 0.8333, 0.1667, 0.178], ["Si", 1.0, 0.5, 0.2193], ["Si", 0.1667, 0.8333, 0.2193], ["Si", 0.0, 0.0, 0.2193], ["Si", 0.1667, 0.3333, 0.2193], ["Si", 0.3333, 0.6667, 0.2193], ["Si", 0.3333, 0.1667, 0.2193], ["Si", 0.5, 0.5, 0.2193], ["Si", 0.6667, 0.8333, 0.2193], ["Si", 0.5, 1.0, 0.2193], ["Si", 0.6667, 0.3333, 0.2193], ["Si", 0.8333, 0.6667, 0.2193], ["Si", 0.8333, 0.1667, 0.2193], ["C", 0.1667, 0.6667, 0.233], ["C", 0.3333, 0.0, 0.233], ["C", 0.1667, 0.1667, 0.233], ["C", 0.3333, 0.5, 0.233], ["C", 0.5, 0.8333, 0.233], ["C", 0.5, 0.3333, 0.233], ["C", 0.6667, 0.6667, 0.233], ["C", 0.8333, 0.0, 0.233], ["C", 0.6667, 0.1667, 0.233], ["C", 0.8333, 0.5, 0.233], ["C", 0.0, 0.8333, 0.233], ["C", 0.0, 0.3333, 0.233], ["H", 0.1667, 0.6667, 0.2563], ["H", 0.3333, 0.0, 0.2563], ["H", 0.1667, 0.1667, 0.2563], ["H", 0.3333, 0.5, 0.2563], ["H", 0.5, 0.8333, 0.2563], ["H", 0.5, 0.3333, 0.2563], ["H", 0.6667, 0.6667, 0.2563], ["H", 0.8333, 0.0, 0.2563], ["H", 0.6667, 0.1667, 0.2563], ["H", 0.8333, 0.5, 0.2563], ["H", 0.0, 0.8333, 0.2563], ["H", 0.0, 0.3333, 0.2563], ["O", 0.5977, 0.3684, 0.8558], ["O", 0.973, 0.8064, 0.674], ["O", 0.487, 0.7898, 0.6807], ["O", 0.3565, 0.6853, 0.6326], ["Ga", 0.4876, 0.1656, 0.6541], ["O", 0.2118, 0.5922, 0.786], ["N", 0.6672, 0.0308, 0.7265], ["O", 0.6419, 0.7419, 0.8464], ["Ga", 0.7221, 0.2366, 0.7994], ["O", 0.4973, 0.0099, 0.6324], ["N", 0.7427, 0.2624, 0.9097], ["O", 0.9974, 0.4968, 0.8551], ["O", 0.8213, 0.6765, 0.9646], ["La", 0.0077, 0.327, 0.9298], ["Ga", 0.2406, 0.2679, 0.8238], ["Ga", 0.4966, 0.0407, 0.7206], ["Ga", 0.3218, 0.6013, 0.8903], ["Ga", 0.8723, 0.6538, 0.7595], ["Ga", 0.5276, 0.6069, 0.7435], ["Ga", 0.6613, 0.1719, 0.9453], ["Ga", 0.8744, 0.361, 0.652], ["O", 0.6249, 0.0322, 0.7954], ["Ga", 0.2108, 0.2614, 0.7261], ["O", 0.5908, 0.2424, 0.7279], ["Ga", 0.3222, 0.321, 0.6587], ["O", 0.4125, 0.4248, 0.8121], ["O", 0.6766, 0.3237, 0.6332], ["O", 0.5051, 0.3309, 0.6735], ["Ga", 0.9876, 0.7928, 0.8909], ["N", 0.0216, 0.8244, 0.7773], ["Ga", 0.0101, 0.6719, 0.6933], ["La", 0.8343, 0.0288, 0.8317], ["O", 0.7625, 0.5367, 0.8163], ["Ga", 0.3067, 0.6165, 0.6942], ["O", 0.1739, 0.3299, 0.9656], ["Ga", 0.3397, 0.7339, 0.7603], ["O", 0.9923, 0.9954, 0.9643], ["O", 0.1287, 0.848, 0.8614], ["O", 0.6656, 0.826, 0.9637], ["Ga", 0.1399, 0.16, 0.8881], ["O", 0.3558, 0.6209, 0.7322], ["O", 0.1695, 0.0913, 0.7479], ["Ga", 0.6794, 0.4986, 0.6614], ["O", 0.3553, 0.4945, 0.6776], ["O", 0.1634, 0.8339, 0.9652], ["Ga", 0.02, 0.0066, 0.775], ["O", 0.9771, 0.6723, 0.9197], ["N", 0.548, 0.2473, 0.7899], ["O", 0.8836, 0.3457, 0.7779], ["O", 0.491, 0.4923, 0.631], ["O", 0.1892, 0.683, 0.6828], ["O", 0.984, 0.9982, 0.6333], ["O", 0.9283, 0.8695, 0.8338], ["Ga", 0.8257, 0.8174, 0.654], ["Ga", 0.1819, 0.9115, 0.7501], ["O", 0.672, 0.3342, 0.9649], ["Ga", 0.1172, 0.9001, 0.8217], ["O", 0.6916, 0.983, 0.874], ["O", 0.1682, 0.5586, 0.9133], ["O", 0.3124, 0.1526, 0.9629], ["Ga", 0.4458, 0.2366, 0.878], ["Ga", 0.1409, 0.6837, 0.9372], ["O", 0.8217, 0.1696, 0.9645], ["N", 0.1655, 0.1796, 0.6863], ["O", 0.1407, 0.0851, 0.808], ["O", 0.0881, 0.3176, 0.744], ["Ga", 0.308, 0.886, 0.8754], ["Ga", 0.6747, 0.9296, 0.7603], ["O", 0.0879, 0.3084, 0.8144], ["O", 0.3366, 0.6776, 0.9643], ["Ga", 0.7784, 0.6878, 0.8396], ["O", 0.6655, 0.8154, 0.6312], ["Ga", 0.0645, 0.3756, 0.8521], ["O", 0.9454, 0.289, 0.6812], ["Ga", 0.4424, 0.0315, 0.7908], ["Ga", 0.0796, 0.3986, 0.7789], ["O", 0.0103, 0.5048, 0.6307], ["Ga", 0.9843, 0.1561, 0.6596], ["Ga", 0.487, 0.6616, 0.9472], ["O", 0.9444, 0.5848, 0.7318], ["O", 0.3368, 0.1703, 0.6324], ["Ga", 0.5072, 0.6545, 0.6532], ["O", 0.2611, 0.4709, 0.8587], ["O", 0.8405, 0.9722, 0.679], ["O", 0.3644, 0.7582, 0.8646], ["O", 0.5074, 0.0203, 0.9635], ["O", 0.8379, 0.4829, 0.6791], ["N", 0.3667, 0.9265, 0.7542], ["O", 0.2803, 0.8707, 0.916], ["Ga", 0.6645, 0.1393, 0.878], ["O", 0.6701, 0.5464, 0.7589], ["O", 0.6643, 0.6579, 0.6754], ["Ga", 0.5431, 0.3421, 0.7528], ["O", 0.759, 0.2432, 0.8404], ["O", 0.2757, 0.1984, 0.8589], ["O", 0.2118, 0.3093, 0.9132], ["O", 0.1968, 0.8434, 0.6336], ["O", 0.3005, 0.9221, 0.8162], ["O", 0.8197, 0.8223, 0.9069], ["Ga", 0.6727, 0.8949, 0.7002], ["Ga", 0.5628, 0.3894, 0.8165], ["N", 0.4942, 0.4968, 0.9613], ["O", 0.0004, 0.1926, 0.8701], ["La", 0.4009, 0.6543, 0.8237], ["O", 0.8069, 0.6456, 0.6315], ["O", 0.851, 0.0028, 0.7801], ["O", 0.8469, 0.181, 0.6323], ["O", 0.6811, 0.7841, 0.7322], ["O", 0.1133, 0.9977, 0.9084], ["O", 0.5159, 0.7503, 0.7766], ["La", 0.8496, 0.3153, 0.7232], ["Ga", 0.3427, 0.8408, 0.6557], ["O", 0.1616, 0.3079, 0.6337], ["Ga", 0.6492, 0.8021, 0.887], ["Ga", 0.8115, 0.4511, 0.8518], ["Ga", 0.8399, 0.8441, 0.9468], ["O", 0.8236, 0.6183, 0.8725], ["O", 0.0162, 0.5139, 0.9634], ["La", 0.7118, 0.4954, 0.925], ["Ga", 0.2332, 0.988, 0.9381], ["Ga", 0.1113, 0.9834, 0.6874], ["O", 0.4652, 0.0746, 0.8726], ["Ga", 0.3406, 0.3301, 0.9426], ["N", 0.5004, 0.6574, 0.9073], ["O", 0.1405, 0.8676, 0.7127], ["O", 0.4067, 0.3943, 0.7408], ["O", 0.4633, 0.2988, 0.9149], ["O", 0.4141, 0.0176, 0.6833]]}, "definitions": "The barrier for holes is the channel's valence edge less the insulator's, and that for electrons is the insulator's conduction edge less the channel's. By our own rule, the glass's valence edge passes over one filled level for every 20 anions, which in oxides usually puts it 0.2 to 0.7 eV under the highest, and with nitrogen can put it further. Its conduction edge passes over up to as many empty levels that are spread over fewer than ten atoms.", "run_times": ["r²SCAN and HSE06 on the channel's crystal (8 atoms): 8 s on 16 vCPUs (Intel Xeon).", "melt, quench and vibrations of the glass with PET-MAD, 6 runs (119 atoms): 1,901 to 2,742 s each on 4 vCPUs (AMD EPYC).", "r²SCAN relaxation of the glass in the DFT code, 6 runs (119 atoms): 201 to 682 s each on 16 vCPUs (AMD EPYC, Intel Xeon).", "levels of the glass in the DFT code, once with HSE06 and twice with dielectric-dependent PBE0, 6 runs (119 atoms): 408 to 1,055 s each on 16 vCPUs (AMD EPYC, Intel Xeon).", "melt and quench of the insulator on the channel with PET-MAD, 10 runs (296 atoms): 1,082 to 1,491 s each on 16 vCPUs (AMD EPYC).", "r²SCAN relaxation of the stack in the DFT code, 10 runs (392 atoms): 239 to 1,221 s each on 16 vCPUs (AMD EPYC, Intel Xeon)."]}